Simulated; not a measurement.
{"formula": "Mg3In4Sn2", "space_group": "C2/c", "property": "Mössbauer parameters", "of": {"nucleus": "119Sn"}, "method": {"name": "r²SCAN", "program": "dft", "known_error": "In our tests its isomer shifts missed 27 measured ones by 0.12 mm/s on average, and its splittings were typically a quarter off, and too large for tin(II)."}, "notes": ["The parameters are for atoms at rest. Velocities are for the γ ray of 23.87 keV. The splitting has the sign of eQVzz, for the excited level's tabulated quadrupole moment Q of −132 mb (Stone, IAEA, INDC(NDS)-0833, 2021).", "The isomer shift is against CaSnO₃ or SnO₂, from the density at the nucleus by a straight line that is fitted to the measured shifts of 27 sites. How well it ranks similar crystals hasn't been tested.", "Spin–orbit coupling is left out, which can move the gradients at and beside In and Sn. In our tests it moved some heavy elements' by next to nothing, and Bi's in Bi₂Se₃ by over half.", "Where the asymmetry is near 1, the signs and Vzz's axis say little.", "The remaining notes are on the crystal's structure and ground state.", "r²SCAN puts grey tin, the reference for Sn, about 0.1 eV per atom too far below white tin, the metal (against the real difference in Mehl et al., arXiv:2010.07168). So a metal's formation energy can be about 0.1 eV too high for each Sn atom, as our fit to measured intermetallics also finds, with a wide scatter. That changes its energy above the hull only where elemental Sn is a competing phase."], "structure": {"cell": {"a": 14.72, "b": 10.892, "c": 5.608, "beta": 102.25}, "sites": [["Mg", "4e", 0, 0.125, 0.25], ["Mg", "8f", 0.1689, 0.3756, 0.0821], ["In", "8f", 0.0525, 0.3754, 0.5261], ["In", "8f", 0.1095, 0.1262, 0.7984], ["Sn", "8f", 0.2227, 0.1252, 0.359]], "relaxed_in": "r²SCAN", "starting_structure": "a calculated one from the Alexandria database"}, "values": {"sites": {"Sn": {"isomer_shift_mm_per_s": 2.57, "quadrupole_splitting_mm_per_s": 0.41, "Vzz_1e21_V_per_m2": -4.45, "asymmetry": 0.88, "Vzz_axis": "at 23° to its shortest bond (to Mg)"}}}, "ground_state": {"method": "r²SCAN", "program": "dft", "energy_above_hull_meV_per_atom": 88, "magnetic_order": "none"}, "notes_on_the_results": {"notes": ["At Sn, a coarser mesh of k-points changes the quadrupole splitting by 0.03 mm/s.", "By Löwdin's projections, Sn's valence shell holds 1.64 s and 2.89 p electrons, of which the p orbital along the axis of Vzz holds 1.06 electrons, and the two across it 0.91 each on average. These counts move charge from anions to cations, so they compare only between sites with like neighbours, and to about 0.03 electron. In our tests an imbalance of under 0.2 electron followed the gradient poorly. In a few test crystals an s electron was worth about +3.6 mm/s of shift, and a p electron −0.4."]}, "run_times": {"this_property": ["r²SCAN single point with electric field gradients, 2 runs (18 atoms): 10 s (225 k-points) and 34 s (480 k-points) on 16 vCPUs.", "r²SCAN single point (18 atoms, 243 k-points): 52 s on 16 vCPUs (Intel Xeon).", "Together these used 26 vCPU-minutes."]}}